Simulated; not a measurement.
{"formula": "Cs2NaMo3F12", "space_group": "R-3m", "property": "band gap", "method": {"name": "HSE06, without phonons or spin–orbit coupling", "program": "dft", "known_error": "In our one test on a magnet of a 4d or 5d metal HSE06's gap was about 2 eV wider than the measured one, and in 44 magnetic insulators of 3d metals it missed by 0.7 eV on average."}, "notes": ["The least direct gap is taken within one spin.", "Excitations within a partly filled d shell can absorb light far below this gap.", "An atomic sphere holds only a third to three quarters of a 4d or 5d ion's spin.", "Coordinates of k are in the reciprocal axes of the conventional cell.", "The remaining notes are on the crystal's structure and ground state.", "The gap in r²SCAN+U may be too narrow, but a U on Mo or W can also open a gap in a crystal that is really a metal.", "r²SCAN+U can choose the wrong magnetic order, or give one to a crystal that really has none."], "caution": "The crystal's structure or ground state is in some doubt; see the notes after the results.", "structure": {"cell": {"a": 7.723, "c": 19.083}, "sites": [["Cs", "6c", 0, 0, 0.3667], ["Na", "3a", 0, 0, 0], ["Mo", "9d", 0.5, 0, 0.5], ["F", "18h", 0.1343, 0.8657, 0.1847], ["F", "18h", 0.1456, 0.8544, 0.9384]], "relaxed_in": "r²SCAN+U (U = 2.7 eV on Mo)", "starting_structure": "a calculated one from the Alexandria database"}, "values": {"band_gap_eV": 3.5, "gap_type": "between opposite spins", "valence_top_at": "zone-boundary point k = (0, 0, 1.5)", "conduction_bottom_at": "Γ", "least_direct_gap_eV": 3.92, "least_direct_gap_at": "Γ", "sizes_of_the_largest_moments_within_atomic_spheres_μB": {"Mo": 1.69}}, "ground_state": {"method": "r²SCAN+U", "program": "dft", "energy_above_hull_meV_per_atom": 20, "band_gap_eV": 3.76, "magnetic_order": "ferromagnetic", "kind_of_order_is_decided_in_this_method": false}, "notes_on_the_results": {"notes": ["The valence top is in the majority spin, and the conduction bottom in the other.", "The remaining notes are on the crystal's structure and ground state.", "The magnetic order is undecided, since the lowest states are too close to rank with confidence."]}, "run_times": {"this_property": ["HSE06 single point with band energies (18 atoms, 16 k-points, bands at 3 k-points, spin-polarised): 38 s on 16 vCPUs (Intel Xeon).", "PBEsol+U single point (18 atoms, 2×2×2 k-mesh, spin-polarised): 10 s on 4 vCPUs (Intel Xeon).", "HSE06 single point (18 atoms, 16 k-points, spin-polarised): 21 s on 16 vCPUs (Intel Xeon).", "Together these used 16 vCPU-minutes."]}}